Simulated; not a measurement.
{"film": "amorphous sp²-bonded BN", "guest": "Ca", "method": "Plane-wave PAW DFT in our DFT code, at Γ, in fixed periodic cells with one added atom of the guest. Many starts were proposed by a learned potential, and r²SCAN found every structure here, with a cutoff of 330 eV, coarse grids and a held total spin. Energies are single points at those structures, with a free spin and the program's search for lower electronic states, in r²SCAN, r²SCAN+rVV10 and PBEsol at 570 eV, and in HSE06 and DD-PBE0 at 510 eV. (The cutoffs are smooth, and the program's warnings quote their upper ends, 10% higher.) Another method may prefer another site, spin or path than r²SCAN's. DD-PBE0 is PBE0 with 1/ε∞ of exact exchange, here 0.27. A full shell with a wide gap was tested for a magnetic state only in r²SCAN. There is no spin–orbit coupling, and no thermal or zero-point term. A cell's highest filled and lowest empty Kohn–Sham levels are given where they lie at the guest, shifted for its images, which can put them outside the gap.", "cells": "The film is modelled by 5 periodic cells, with no surface, which were chosen from 12 for a low energy and a wide gap. Each was built from chosen groups, with no dangling bond, by Wooten, Winer and Weaire's bond switching on our own rough springs, at a chosen 2.1 g/cm³, so its chemistry is assumed, and a deposited film has more defects. The learned potential PET-MAD-S 1.6 then relaxed each, with or without a brief anneal, and kept whichever of 20 or more local disturbances lowered it, and r²SCAN+rVV10 relaxed it to zero stress. This record uses 3 of them.", "check_against_measurements": "We found no measured energy of solution or charge level to check these against. Ten ions' bonds in silica, two silicate glasses and As₂Se₃ were a mean of 3.7% from those in X-ray absorption, and mostly too long, which missed our mark of 3%. The measured ions have compensating charges nearby, which these lack, and six are in a glass of another composition.", "known_errors": "Cells scatter by a median 0.14 eV, and in 10 trials another seed's first search moved the stablest energy by a mean of 0.15 eV (each about 6% of a typical one), and at worst by 0.65 eV. In cells four times as large, 9 energies at charge +1 moved by a mean of 0.02 eV (about 1%), 16 at +2 by 0.10 eV (2%), and 10 at higher charges by 0.25 eV (5%), and at worst by 0.53 eV. About a tenth of charged sites have a potential that is centred away from the guest, and can be further off. VASP's r²SCAN, at the same structures, differed from 21 energies of solution by a mean of 0.04 eV (1.5%). A search twice as hard found a site over 0.1 eV lower for 16 of 81 charges, and ended that much higher for 3. Real films have rarer and deeper sites, and other defects, than a few small cells do, and their density may differ.", "film_alone": {"atoms_in_a_cell": {"B": 66, "N": 66}, "density_g_per_cm3": 2.14, "r²SCAN_permittivity_at_Γ_as_a_median_of_three_cells": {"static": 5.74, "optical": 3.69}, "gap_at_Γ_eV": {"r²SCAN": 2.53, "r²SCAN+rVV10": 2.5, "PBEsol": 1.99, "HSE06": 3.39, "DD-PBE0": 4.33}, "flaws_summed_over_these_cells": {"B with 4 bonds": 2}}, "definitions": "An energy of solution is that of moving one atom from its own crystal (fcc Ca, relaxed in each semilocal method on a dense mesh), or from the vacuum, to the lowest site found in a cell. Any electrons go to or from the middle of that method's gap. A real contact sets another Fermi level, and each eV higher adds the charge × 1 eV, so a negative energy needn't mean that the metal dissolves. A charge is the whole cell's, and needn't be the guest's oxidation state. Its images are corrected by Kumagai and Oba's scheme. Charges from 0 to +2 were tried. A learned potential relaxed over 100 starts in a cell, in its voids and its bonds, and at each charge r²SCAN relaxed the lowest few and some others. The guest replaces no atom, so a slow reaction with the film could end lower. A charge has values only if r²SCAN leaves no loose electron, hole or spin in the film in at least half of the cells, though the film's own bonds may take up or give a pair of electrons. A level under 0 or over the gap lies in a band. Two of the film's atoms count as bonded up to 0.33 Å over their covalent radii's sum, unless both are Si, Ge, B or P and they share two or more N, O or C neighbours. A bond is listed as broken or made only if their distance also changes by over 0.5 Å, and a metal's contacts with metals, Si or Ge aren't listed.", "stablest_charge_at_mid-gap": {"r²SCAN": "0", "r²SCAN+rVV10": "0", "PBEsol": "0", "HSE06": "0", "DD-PBE0": "0"}, "its_mean_energy_of_solution_eV": {"from_its_crystal": {"r²SCAN": -2.73, "r²SCAN+rVV10": -2.91, "PBEsol": -2.84}, "from_the_free_atom": {"r²SCAN": -4.84, "r²SCAN+rVV10": -5.15, "PBEsol": -4.94, "HSE06": -4.41, "DD-PBE0": -4.43}}, "mean_charge_levels_over_the_valence_edge_eV": {"r²SCAN": {"+2/0": 0.73}, "r²SCAN+rVV10": {"+2/0": 0.73}, "PBEsol": {"+2/0": 0.49}, "HSE06": {"+2/0": 1.35}, "DD-PBE0": {"+2/0": 1.84}}, "methods_agree_on": {"the_stablest_charge": true, "the_sign_from_its_crystal": true, "the_sign_from_the_free_atom": true}, "by_charge": {"0": {"mean_from_its_crystal_eV": {"r²SCAN": -2.73, "r²SCAN+rVV10": -2.91, "PBEsol": -2.84}, "mean_from_the_free_atom_eV": {"r²SCAN": -4.84, "r²SCAN+rVV10": -5.15, "PBEsol": -4.94, "HSE06": -4.41, "DD-PBE0": -4.43}, "r²SCAN_lowest_sites": {"cell 1": {"from_its_crystal_eV": -2.8, "film's_bonds_changed": {"broken": {"B–N": 3}, "made": {"B–N": 3, "B–B": 1}}, "neighbours_Å": "N 2.41, N 2.47, B 2.54, N 2.58, N 2.80", "guest's_Bader_charge_e": 1.59, "cell's_moment_μB": 0, "atoms_within_3.6_Å_of_the_guest_xyz": "N -1.18 1.93 -0.83; N -2.00 -0.47 1.37; B 0.03 -0.82 -2.40; N -0.82 -2.45 0.11; N 2.31 -1.20 1.04; N -0.10 0.58 -2.77; B -1.62 -2.00 1.31; N -1.23 -1.51 -2.15; B -0.82 1.71 -2.30; N 1.37 -1.29 -2.40; B 2.09 -0.31 2.27; B 1.97 -2.50 0.50; B -1.32 -2.68 -1.27; B -1.58 -0.59 2.78; B -2.67 1.79 -0.75; B -3.29 -0.27 0.62; N -3.28 0.42 -0.63; N -0.70 -1.81 2.78; N 2.51 1.06 2.15; B -0.97 3.34 -0.34"}, "cell 2": {"from_its_crystal_eV": -2.81, "film's_bonds_changed": {"broken": {"B–N": 2}, "made": {"B–N": 3, "B–B": 1}}, "neighbours_Å": "N 2.27, N 2.52, N 2.52, N 2.53, N 2.56, B 2.66, N 2.76", "guest's_Bader_charge_e": 1.58, "cell's_moment_μB": 0}, "cell 3": {"from_its_crystal_eV": -2.59, "film's_bonds_changed": {"broken": {"B–N": 6}, "made": {"B–N": 7, "B–B": 1}}, "neighbours_Å": "N 2.35, N 2.40, B 2.62, N 2.65, N 2.66, N 2.66, N 2.75, N 2.89, N 2.91, N 3.07", "guest's_Bader_charge_e": 1.55, "cell's_moment_μB": 0, "atoms_within_3.6_Å_of_the_guest_xyz": "N -0.74 -0.20 -2.22; N 0.56 -2.24 0.65; B -0.22 2.43 0.96; N 0.86 1.60 -1.93; N 1.14 2.03 1.27; N -0.86 2.50 -0.35; B 0.50 0.39 -2.62; N 2.15 -1.35 -1.05; N -2.35 1.25 1.12; B -0.41 2.30 -1.71; B 1.40 -1.79 1.81; N 2.42 -0.79 1.41; B -2.20 1.95 -0.12; B 2.87 -0.66 -0.01; B -0.62 -2.94 0.23; N -0.25 0.91 2.92; B 1.75 -2.51 -0.27; B 1.06 1.35 2.58; B -1.31 1.83 2.16; N -0.70 -3.20 -1.23; B -1.50 -1.06 -3.00"}}}, "+2": {"mean_from_its_crystal_eV": {"r²SCAN+rVV10": -1.87, "PBEsol": -1.82}, "mean_from_the_free_atom_eV": {"r²SCAN": -3.78, "r²SCAN+rVV10": -4.11, "PBEsol": -3.93, "HSE06": -3.71, "DD-PBE0": -3.77}, "r²SCAN_lowest_sites": {"cell 1": {"from_its_crystal_eV": -1.74, "charge_correction_in_that_eV": 1.27, "film's_bonds_changed": {"broken": {"B–N": 1}, "made": {"B–N": 1}}, "neighbours_Å": "N 2.22, N 2.51, N 2.64, B 2.76, N 2.80", "guest's_Bader_charge_e": 1.58, "cell's_moment_μB": 0, "atoms_within_3.6_Å_of_the_guest_xyz": "N -2.00 -0.42 0.86; N -1.23 1.94 -1.00; N -0.93 -2.47 -0.02; B -1.83 -1.80 1.00; B -0.12 -0.88 -2.62; N 2.35 -1.26 0.86; B -0.52 1.80 -2.31; B 2.23 -0.42 2.10; N -1.35 -1.57 -2.32; N -0.28 0.56 -3.06; N 1.23 -1.30 -2.58; B 1.97 -2.54 0.28; B -3.29 -0.21 0.33; B -1.37 -2.73 -1.40; N 2.58 0.98 2.03; B -2.76 1.82 -1.05; B -1.05 3.31 -0.37; B -0.26 2.82 2.20"}, "cell 2": {"charge_correction_in_that_eV": 1.44, "film's_bonds_changed": {"broken": {"B–N": 3}, "made": {"B–N": 3}}, "neighbours_Å": "N 2.37, N 2.41, N 2.46, N 2.46, N 2.62", "guest's_Bader_charge_e": 1.6, "cell's_moment_μB": 0, "atoms_within_3.6_Å_of_the_guest_xyz": "N 1.56 -0.37 -1.74; N -0.61 0.57 -2.26; N -0.77 -1.94 1.30; N 0.49 0.72 2.31; N 1.61 -1.51 1.42; B 0.83 0.68 -2.57; B -1.41 -2.42 0.11; B 1.39 -0.49 2.45; B 0.60 -2.48 1.32; N -0.47 -2.93 -0.88; B 2.97 -0.41 -1.24; B -1.53 -1.59 2.46; B -0.07 -2.52 -2.15; B 1.48 1.81 2.35; B -1.58 1.62 -2.56; B -0.58 0.57 3.32; B -0.96 -0.45 -3.30; N -2.46 2.11 -1.51"}, "cell 3": {"from_its_crystal_eV": -1.85, "charge_correction_in_that_eV": 1.39, "film's_bonds_changed": {"broken": {"B–N": 1}, "made": {"B–N": 3}}, "neighbours_Å": "N 2.48, N 2.52, N 2.73, N 2.78, N 2.89", "guest's_Bader_charge_e": 1.66, "cell's_moment_μB": 0}}}}, "charges_with_no_value": {"+1": "In r²SCAN much of the spin lies in the film, away from the guest, in most or all of the cells."}, "doubts": ["Some of these results are doubtful; see the notes after them."], "notes_on_the_results": {"doubts": ["No lower charge than the stablest was tried.", "At charge 0 in cell 1, the guest binds to or undoes a flaw of the cell's own (B with 4 bonds), which may hold some of the charge, and may be rarer in a real film.", "At charge 0 in cell 2, a site that was lower only by the film's own settling was passed over.", "At charge 0 in cell 2, the film ends 1.04 eV lower in r²SCAN once the guest is taken out again, and that gain isn't counted.", "At charge 0 in cell 3, the film ends 3.84 eV lower in r²SCAN once the guest is taken out again, and that gain isn't counted.", "At charge +2 in cell 2, the film ends 2.98 eV lower in r²SCAN once the guest is taken out again, and that gain isn't counted.", "At charge +2 in cell 3, the film ends 0.98 eV lower in r²SCAN once the guest is taken out again, and that gain isn't counted.", "At charge +2, the cells' sites rank quite differently in HSE06 and DD-PBE0 than in r²SCAN, so the mean there is probably too high, and its levels unsure."]}, "run_times": ["the guest's starting places, by geometry alone, 3 runs: 19 s each on 4 vCPUs (Intel Xeon).", "relaxations with a learned potential, and not DFT, 18 runs (133 atoms): 8 to 37 s each on one shared H100.", "relaxations at each charge, in r²SCAN at the searches' cutoff, in our DFT code, 3 runs (133 atoms): 1,007 to 1,273 s each on 8 vCPUs (AMD EPYC, Intel Xeon).", "single points in r²SCAN, then r²SCAN+rVV10, then PBEsol, with the search for lower states, in our DFT code, 9 runs (132 to 133 atoms): 33 to 183 s each on 8 vCPUs (AMD EPYC, AMD EPYC 9755, Intel Xeon).", "single points in HSE06, then DD-PBE0, with the search for lower states, in our DFT code, 3 runs (132 atoms): 12 to 15 s each on one H200.", "relaxations at each charge, in r²SCAN at the searches' cutoff, in our DFT code, 4 runs (133 atoms): 71 to 448 s each on 4 vCPUs (AMD EPYC 9755, Intel Xeon).", "relaxations of the film with the guest taken out, in r²SCAN at the searches' cutoff, in our DFT code, 7 runs (132 atoms): 152 to 648 s each on 4 vCPUs (AMD EPYC, AMD EPYC 9755, Intel Xeon).", "single points in r²SCAN, with the search for lower states, in our DFT code, 7 runs (132 atoms): 42 to 224 s each on 8 vCPUs (AMD EPYC 9755, Intel Xeon).", "single points in HSE06, then DD-PBE0, with the search for lower states, in our DFT code, 6 runs (133 atoms): 13 to 19 s each on one H100.", "the free atom in r²SCAN, in our DFT code (1 atoms): 54 s on 8 vCPUs (AMD EPYC).", "the free atom in r²SCAN+rVV10, in our DFT code (1 atoms): 56 s on 8 vCPUs (AMD EPYC).", "the free atom in PBEsol, in our DFT code (1 atoms): 7 s on 8 vCPUs (AMD EPYC).", "the free atom in HSE06, in our DFT code (1 atoms): 33 s on 8 vCPUs (AMD EPYC).", "the free atom in DD-PBE0, in our DFT code (1 atoms): 41 s on 8 vCPUs (AMD EPYC).", "the guest's own crystal, relaxed in r²SCAN, in our DFT code (1 atoms): 35 s on 8 vCPUs (AMD EPYC).", "the guest's own crystal, relaxed in r²SCAN+rVV10, in our DFT code (1 atoms): 47 s on 8 vCPUs (AMD EPYC).", "the guest's own crystal, relaxed in PBEsol, in our DFT code (1 atoms): 14 s on 8 vCPUs (AMD EPYC)."]}